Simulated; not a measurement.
{"material": "amorphous La₁O₁.₂₉N₀.₁₄ on monolayer MoS₂", "family": "amorphous insulators on monolayer channels", "design": {"channel": "MoS2", "host": "La", "guest": null, "share": 0.2, "nitrogen": 0.1}, "what": "one periodic stack of partly crystallised La₁O₁.₂₉N₀.₁₄ and monolayer MoS₂, with two interfaces", "formula": "La40Mo12H8N6O55S24", "method": "A stack is periodic, with one perfect trigonal prismatic sheet of 12 formula units between the two faces of a film of the insulator. The film was melted and quenched alone by the learned potential PET-MAD, with every mass set to 25 u, and four hydrogens on each face, which extra anions balance (two H₂O in an oxide). Restraints kept it within 21 Å, the anions apart, and each hydrogen on an anion near its face. That potential, with D3's dispersion, laid the sheet on the film and set the stack's height. Then r²SCAN+rVV10 relaxed its atoms for up to about eight steps at Γ, and r²SCAN at one other k-point lined up the sheet and the film's middle by the potentials at their atoms. The insulator's edges are medians over 6 cells of the glass alone, which PET-MAD quenched and r²SCAN relaxed. They are from PBE0 with 1/ε∞ of exact exchange, in one snapshot of PET-MAD's zero-point and 300 K vibrations. The sheet is cut from the 2H crystal, as r²SCAN+rVV10 relaxes that. Its edges are the free sheet's in HSE06, each moved as spin–orbit coupling moves r²SCAN's. The code is our DFT code, but for the crystal, the spin–orbit shifts and the glass's ε∞, which are VASP's.", "check_against_measurements": {"summary": "This method failed its check, against 20 barriers for holes by photoemission on MoS₂ and WS₂ of one or more layers. A change of insulator was 1.31 eV off (root mean square), where 0.5 was allowed and predicting no change gives 1.28. The values were 1.0 eV off, and the worst, one each of TiO₂ and ZnO, 2.5 eV. Three changes of channel on silica were 0.95 eV off, against 0.57. Six conduction edges by internal photoemission were from 0.4 eV too low to 1.4 eV too high. These figures are from before hydrogen was tethered to the anions in the melt. The channel's gap, which the barrier for electrons subtracts, is unchecked, as are the density, the permittivity and the bonds.", "properties": {}}, "caveats": ["The barriers rest on the dipoles of the film's faces, which the potential and the assumed amount of hydrogen set, and the standard errors leave that out. The potential feels no long-range field, and nothing keeps a film unpolarised. So a stack's barriers are for the film's middle, between faces whose own can differ by 2 eV. An insulator that is grown on a sheet may meet it quite differently, and its screening of the sheet's gap isn't included.", "A stack has a gap if r²SCAN gives it over 0.3 eV at its one k-point. The others are averaged in, and the mean is unsound if they are the majority.", "By our own rule, a cell is partly crystallised if its cations' strongest Bragg peak is over half a perfect crystal's. Glassy ones have 0.15 to 0.4 of it, and some lie between.", "The hybrid's gaps of these glasses can miss those of real films by about 2 eV either way. Silica's is 9.9 eV against a measured 8.9 (Afanas'ev and Stesmans, 2000).", "The quick quench leaves defects in some films, such as molecules of water, or silicon with under four anions."], "this_stack": {"electron_barrier_ev": null, "hole_barrier_ev": null, "r2scan_gap_at_one_k_point_ev": 0.082}, "mean_of_all_stacks": {"electron_barrier_ev": null, "hole_barrier_ev": null, "percent_with_a_gap": 0.0}, "partly_crystallised": true, "strongest_bragg_peak_of_the_cations": 0.678, "closest_pair_across_without_hydrogen": {"atoms": "S–O", "angstrom": 2.77}, "hydrogens_on_no_anion": 0, "oxygens_with_two_or_more_hydrogens": 0, "quench_ps": 15.0, "structure_from_learned_potential": {"lattice_angstrom": [[11.0, 0.0, 0.0], [-5.5, 9.526, 0.0], [0.0, 0.0, 24.959]], "sites_fractional": [["Mo", 0.1952, 0.6671, 0.058], ["S", 0.8616, 0.333, 0.9976], ["S", 0.8616, 0.3348, 0.1227], ["Mo", 0.3614, 0.0015, 0.0593], ["S", 0.0271, 0.6647, 0.9958], ["S", 0.0299, 0.6667, 0.121], ["Mo", 0.1974, 0.1661, 0.0604], ["S", 0.8664, 0.8362, 0.9986], ["S", 0.8704, 0.835, 0.12], ["Mo", 0.3617, 0.5004, 0.0583], ["S", 0.0292, 0.1655, 0.0012], ["S", 0.0301, 0.1672, 0.123], ["Mo", 0.5292, 0.8342, 0.0587], ["S", 0.1936, 0.4982, 0.9965], ["S", 0.1978, 0.5038, 0.121], ["Mo", 0.529, 0.3349, 0.0603], ["S", 0.1973, 0.002, 0.9961], ["S", 0.1964, 0.9995, 0.122], ["Mo", 0.6965, 0.6673, 0.0594], ["S", 0.3624, 0.3331, 0.9969], ["S", 0.3622, 0.3363, 0.1221], ["Mo", 0.8634, 1.0, 0.0613], ["S", 0.5293, 0.6676, 0.9964], ["S", 0.5261, 0.6667, 0.1203], ["Mo", 0.6953, 0.1672, 0.0604], ["S", 0.3633, 0.8361, 0.9964], ["S", 0.3612, 0.8333, 0.1206], ["Mo", 0.8613, 0.5002, 0.0596], ["S", 0.5287, 0.1695, 0.9985], ["S", 0.5278, 0.1672, 0.1225], ["Mo", 0.0339, 0.8344, 0.0584], ["S", 0.695, 0.4997, 0.9972], ["S", 0.696, 0.5018, 0.1223], ["Mo", 0.0287, 0.3343, 0.0608], ["S", 0.6991, 0.0011, 0.9986], ["S", 0.6945, 0.9993, 0.1226], ["O", 0.8039, 0.0471, 0.7614], ["O", 0.1167, 0.7047, 0.8362], ["O", 0.4137, 0.8772, 0.3181], ["La", 0.0483, 0.2828, 0.3936], ["La", 0.9958, 0.005, 0.5044], ["La", 0.558, 0.853, 0.7259], ["O", 0.6077, 0.0767, 0.8902], ["La", 0.8169, 0.2791, 0.485], ["La", 0.3018, 0.4577, 0.5032], ["O", 0.9838, 0.981, 0.8225], ["O", 0.0381, 0.2281, 0.693], ["La", 0.5104, 0.6213, 0.8483], ["O", 0.1552, 0.7347, 0.3892], ["O", 0.848, 0.0444, 0.4193], ["La", 0.3759, 0.8705, 0.8539], ["O", 0.7424, 0.8097, 0.6941], ["O", 0.3304, 0.6549, 0.6977], ["La", 0.2784, 0.4134, 0.7239], ["La", 0.9077, 0.5181, 0.5983], ["N", 0.8931, 0.5359, 0.4662], ["O", 0.6965, 0.8426, 0.3208], ["O", 0.276, 0.4053, 0.6092], ["O", 0.8543, 0.3181, 0.6399], ["La", 0.8959, 0.3134, 0.2665], ["O", 0.426, 0.607, 0.277], ["La", 0.6817, 0.3356, 0.8531], ["O", 0.5175, 0.607, 0.7584], ["O", 0.6796, 0.5566, 0.3798], ["O", 0.69, 0.3405, 0.5464], ["La", 0.6821, 0.5339, 0.4924], ["La", 0.3091, 0.6491, 0.6084], ["O", 0.0774, 0.4814, 0.5572], ["La", 0.2382, 0.3568, 0.2632], ["O", 0.7735, 0.7945, 0.4972], ["La", 0.1463, 0.7025, 0.7365], ["La", 0.4464, 0.1546, 0.742], ["O", 0.543, 0.7937, 0.4159], ["O", 0.3579, 0.0985, 0.3935], ["La", 0.8533, 0.2705, 0.7352], ["O", 0.1258, 0.7134, 0.6346], ["O", 0.7121, 0.5607, 0.8322], ["O", 0.534, 0.593, 0.5537], ["O", 0.0844, 0.4737, 0.7588], ["N", 0.1696, 0.9276, 0.5154], ["O", 0.6776, 0.3412, 0.7613], ["La", 0.1782, 0.9438, 0.6074], ["La", 0.6931, 0.5694, 0.7302], ["La", 0.3165, 0.6422, 0.361], ["O", 0.4113, 0.1291, 0.5919], ["O", 0.2221, 0.1466, 0.7509], ["La", 0.2224, 0.9291, 0.3366], ["O", 0.7954, 0.1065, 0.5489], ["O", 0.354, 0.7278, 0.5187], ["O", 0.8563, 0.2939, 0.8327], ["O", 0.0744, 0.476, 0.3283], ["La", 0.9176, 0.5437, 0.3712], ["O", 0.069, 0.3529, 0.2163], ["La", 0.5879, 0.8711, 0.5034], ["La", 0.4535, 0.3362, 0.3791], ["O", 0.1915, 0.5146, 0.4374], ["La", 0.1109, 0.4724, 0.8512], ["O", 0.5531, 0.8629, 0.6102], ["N", 0.7221, 0.788, 0.2222], ["La", 0.0228, 0.2468, 0.6022], ["La", 0.7795, 0.8094, 0.3982], ["O", 0.0393, 0.2306, 0.8859], ["La", 0.1399, 0.6886, 0.4826], ["La", 0.4887, 0.3842, 0.6045], ["O", 0.4709, 0.367, 0.6933], ["La", 0.6295, 0.1187, 0.6088], ["O", 0.3302, 0.6519, 0.8787], ["La", 0.5479, 0.8549, 0.2465], ["O", 0.2851, 0.3855, 0.3592], ["O", 0.0961, 0.2446, 0.4944], ["O", 0.8225, 0.5141, 0.2722], ["La", 0.2064, 0.1742, 0.8414], ["La", 0.9703, 0.994, 0.7257], ["O", 0.8195, 0.2886, 0.385], ["N", 0.4486, 0.3514, 0.4739], ["La", 0.7333, 0.7877, 0.605], ["O", 0.0172, 0.1935, 0.3082], ["La", 0.6416, 0.6019, 0.2812], ["La", 0.9221, 0.9757, 0.2713], ["O", 0.5889, 0.075, 0.4658], ["N", 0.426, 0.1641, 0.8402], ["O", 0.9461, 0.7453, 0.7506], ["O", 0.1826, 0.073, 0.2587], ["O", 0.4707, 0.3492, 0.2742], ["O", 0.7305, 0.5722, 0.6274], ["O", 0.3546, 0.9004, 0.7613], ["La", 0.4018, 0.1148, 0.4905], ["La", 0.7957, 0.0391, 0.8523], ["O", 0.971, 0.8533, 0.3376], ["La", 0.9311, 0.7545, 0.8437], ["O", 0.2758, 0.4019, 0.8183], ["O", 0.7413, 0.8053, 0.8872], ["N", 0.9908, 0.9888, 0.5993], ["O", 0.7158, 0.0775, 0.2751], ["O", 0.5613, 0.8514, 0.8195], ["La", 0.6429, 0.0295, 0.3708], ["O", 0.6051, 0.0906, 0.6975], ["H", 0.8799, 0.5701, 0.2427], ["H", 0.2163, 0.0634, 0.2241], ["H", 0.7166, 0.7524, 0.1843], ["H", 0.4878, 0.2908, 0.2503], ["H", 0.4345, 0.1429, 0.8797], ["H", 0.7421, 0.7942, 0.9253], ["H", 0.6112, 0.0863, 0.9285], ["H", 0.0401, 0.2255, 0.9245]]}, "structure_after_r2scan": {"lattice_angstrom": [[11.0, 0.0, 0.0], [-5.5, 9.526, 0.0], [0.0, 0.0, 24.959]], "sites_fractional": [["Mo", 0.2281, 0.6713, 0.0611], ["S", 0.8941, 0.3394, 1.0], ["S", 0.8941, 0.3403, 0.1253], ["Mo", 0.396, 0.0079, 0.0626], ["S", 0.0606, 0.6713, 0.9989], ["S", 0.0625, 0.6727, 0.1242], ["Mo", 0.2292, 0.172, 0.0635], ["S", 0.8979, 0.8415, 0.0001], ["S", 0.8996, 0.8407, 0.1242], ["Mo", 0.3916, 0.5058, 0.061], ["S", 0.063, 0.1719, 0.0033], ["S", 0.062, 0.1736, 0.1262], ["Mo", 0.5612, 0.8395, 0.0614], ["S", 0.2245, 0.5034, 0.9986], ["S", 0.2279, 0.507, 0.1247], ["Mo", 0.5615, 0.3419, 0.0636], ["S", 0.2306, 0.008, 0.9993], ["S", 0.229, 0.0048, 0.1252], ["Mo", 0.7285, 0.6745, 0.062], ["S", 0.3941, 0.3382, 1.0], ["S", 0.3938, 0.342, 0.1257], ["Mo", 0.8955, 0.0051, 0.0636], ["S", 0.5593, 0.6718, 0.9992], ["S", 0.5579, 0.6719, 0.1233], ["Mo", 0.7277, 0.1737, 0.0629], ["S", 0.3947, 0.841, 0.9991], ["S", 0.394, 0.8385, 0.124], ["Mo", 0.8938, 0.5061, 0.0623], ["S", 0.5619, 0.1776, 0.0016], ["S", 0.5614, 0.1741, 0.1261], ["Mo", 0.0642, 0.8402, 0.0613], ["S", 0.7273, 0.5063, 0.9999], ["S", 0.7289, 0.5093, 0.1254], ["Mo", 0.0612, 0.3405, 0.0634], ["S", 0.7311, 0.0078, 0.0005], ["S", 0.727, 0.0043, 0.1256], ["O", 0.7902, 0.0426, 0.7613], ["O", 0.1054, 0.7019, 0.8361], ["O", 0.4023, 0.8758, 0.3129], ["La", 0.0357, 0.2844, 0.3908], ["La", 0.9824, 0.005, 0.5028], ["La", 0.5449, 0.8498, 0.7258], ["O", 0.5935, 0.0712, 0.894], ["La", 0.8107, 0.2747, 0.4848], ["La", 0.2824, 0.4569, 0.5003], ["O", 0.9738, 0.9803, 0.8226], ["O", 0.0238, 0.2254, 0.6934], ["La", 0.4993, 0.6218, 0.8486], ["O", 0.1445, 0.7364, 0.3868], ["O", 0.8348, 0.0424, 0.413], ["La", 0.363, 0.87, 0.8528], ["O", 0.7304, 0.8042, 0.6932], ["O", 0.3154, 0.6518, 0.6969], ["La", 0.2654, 0.4127, 0.7247], ["La", 0.897, 0.5143, 0.5963], ["N", 0.8802, 0.5391, 0.4669], ["O", 0.6807, 0.831, 0.3159], ["O", 0.2623, 0.404, 0.6094], ["O", 0.8404, 0.3116, 0.6379], ["La", 0.8891, 0.3145, 0.2642], ["O", 0.4199, 0.6066, 0.2708], ["La", 0.665, 0.3301, 0.8504], ["O", 0.5049, 0.6064, 0.7592], ["O", 0.6731, 0.5551, 0.3741], ["O", 0.6718, 0.327, 0.5424], ["La", 0.6698, 0.5315, 0.4964], ["La", 0.3012, 0.6487, 0.6071], ["O", 0.0629, 0.4747, 0.5544], ["La", 0.2328, 0.3591, 0.2624], ["O", 0.7609, 0.7932, 0.4942], ["La", 0.1345, 0.6982, 0.7346], ["La", 0.4319, 0.1501, 0.7386], ["O", 0.5296, 0.7925, 0.4124], ["O", 0.3675, 0.1031, 0.391], ["La", 0.8399, 0.2665, 0.734], ["O", 0.1111, 0.7082, 0.6326], ["O", 0.6973, 0.5571, 0.8326], ["O", 0.5136, 0.5991, 0.5512], ["O", 0.0726, 0.4709, 0.7599], ["N", 0.1618, 0.9324, 0.5147], ["O", 0.6613, 0.3368, 0.7607], ["La", 0.1686, 0.9429, 0.6065], ["La", 0.678, 0.5665, 0.7289], ["La", 0.304, 0.6424, 0.3587], ["O", 0.4013, 0.1306, 0.5955], ["O", 0.2111, 0.1509, 0.7514], ["La", 0.2173, 0.9315, 0.3358], ["O", 0.7841, 0.0948, 0.5474], ["O", 0.3384, 0.7304, 0.5172], ["O", 0.8413, 0.2879, 0.8327], ["O", 0.0657, 0.4778, 0.3228], ["La", 0.9053, 0.5432, 0.3699], ["O", 0.063, 0.3533, 0.2104], ["La", 0.574, 0.8646, 0.5014], ["La", 0.4462, 0.3399, 0.3794], ["O", 0.1703, 0.5142, 0.4348], ["La", 0.0982, 0.4702, 0.8514], ["O", 0.541, 0.8604, 0.6117], ["N", 0.7299, 0.7865, 0.2165], ["La", 0.011, 0.2431, 0.6024], ["La", 0.7628, 0.8038, 0.3969], ["O", 0.0242, 0.2268, 0.8892], ["La", 0.1277, 0.6943, 0.4815], ["La", 0.4692, 0.3818, 0.604], ["O", 0.4588, 0.3686, 0.6927], ["La", 0.6161, 0.1124, 0.6079], ["O", 0.318, 0.6515, 0.8839], ["La", 0.5419, 0.8515, 0.2454], ["O", 0.278, 0.3926, 0.3577], ["O", 0.0757, 0.2432, 0.4894], ["O", 0.8154, 0.5111, 0.2693], ["La", 0.196, 0.1742, 0.8404], ["La", 0.9577, 0.9928, 0.7253], ["O", 0.8095, 0.2906, 0.3819], ["N", 0.4365, 0.3521, 0.4731], ["La", 0.7232, 0.7909, 0.6042], ["O", 0.0135, 0.2008, 0.3042], ["La", 0.6362, 0.5993, 0.2792], ["La", 0.9127, 0.9766, 0.2738], ["O", 0.5827, 0.0728, 0.4644], ["N", 0.4094, 0.1514, 0.839], ["O", 0.9331, 0.7411, 0.7499], ["O", 0.1739, 0.0739, 0.2576], ["O", 0.4623, 0.3487, 0.2723], ["O", 0.7144, 0.5684, 0.6205], ["O", 0.3425, 0.8966, 0.7603], ["La", 0.4003, 0.1198, 0.4906], ["La", 0.7841, 0.0367, 0.8518], ["O", 0.9607, 0.8517, 0.3369], ["La", 0.9199, 0.7518, 0.8411], ["O", 0.2663, 0.4043, 0.8213], ["O", 0.737, 0.8065, 0.891], ["N", 0.9821, 0.9896, 0.5985], ["O", 0.7117, 0.0751, 0.2726], ["O", 0.5487, 0.8482, 0.8212], ["La", 0.6289, 0.0322, 0.3702], ["O", 0.593, 0.0887, 0.6969], ["H", 0.8877, 0.5807, 0.2465], ["H", 0.2095, 0.0633, 0.2237], ["H", 0.741, 0.7251, 0.1884], ["H", 0.4714, 0.278, 0.2531], ["H", 0.4245, 0.1343, 0.8785], ["H", 0.7356, 0.7888, 0.9287], ["H", 0.6111, 0.075, 0.9318], ["H", 0.0339, 0.2199, 0.9272]]}, "definitions": "The barrier for holes is the channel's valence edge less the insulator's, and that for electrons is the insulator's conduction edge less the channel's. By our own rule, the glass's valence edge passes over one filled level for every 20 anions, which in oxides usually puts it 0.2 to 0.7 eV under the highest, and with nitrogen can put it further. Its conduction edge passes over up to as many empty levels that are spread over fewer than ten atoms.", "notes_on_the_results": {"why_null": "Most of this design's stacks have no gap, so charge can cross their interfaces and pin the line-up. The mean barriers are left null, as are those of each stack with no gap."}, "run_times": ["r²SCAN and HSE06 on the channel in our DFT code, 2 runs (3 to 12 atoms): 8 to 30 s each on 16 vCPUs (AMD EPYC, Intel Xeon).", "melt, quench and vibrations of the glass with PET-MAD, 6 runs (90 atoms): 1,530 to 3,086 s each on 4 vCPUs (AMD EPYC).", "r²SCAN relaxation of the glass in our DFT code, 6 runs (90 atoms): 169 to 448 s each on 16 vCPUs (AMD EPYC, Intel Xeon).", "levels of the glass in our DFT code, once with HSE06 and twice with dielectric-dependent PBE0, 6 runs (90 atoms): 265 to 980 s each on 16 vCPUs (AMD EPYC, Intel Xeon).", "melt and quench of the film with PET-MAD, 16 runs (109 atoms): 1,573 to 3,059 s each on 4 vCPUs (AMD EPYC).", "relaxation of the sheet on the film with PET-MAD and D3, 16 runs (145 atoms): 234 to 602 s each on 4 vCPUs (AMD EPYC).", "r²SCAN+rVV10 relaxation of the stack in our DFT code, 16 runs (145 atoms): 86 to 331 s each on 16 vCPUs (AMD EPYC, Intel Xeon)."]}